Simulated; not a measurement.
{"formula": "FrAgAu2S2", "space_group": "C2/m", "property": "refractive index and optical absorption", "method": {"name": "r²SCAN+rVV10 by independent particles, moved to HSE06's gap, without excitons, local fields, phonons or spin–orbit coupling", "program": "dft", "known_error": "In our tests on 54 crystals with direct gaps over 1.2 eV, it missed the refractive index measured below the gap by 3% on average, while Abbe numbers were about a quarter too high, and absorption near the edge was often only half the measured."}, "notes": ["If p, d or f levels of Au form a band edge, spin–orbit coupling mixes them, which can shrink the spread between polarisations.", "The onsets share the error of HSE06's gap. In our tests on 80 compounds of Cu or Ag, HSE06 missed the measured gap by 0.35 eV on average, and was usually too narrow.", "Coordinates of k are in the reciprocal axes of the conventional cell.", "The remaining notes are on the crystal's structure and ground state.", "Nearly all the compounds of Fr from which the hull is built are copies of like elements' compounds, so a missing competing phase is likelier than usual.", "r²SCAN+rVV10 puts Cu's and Ag's filled d levels too high, so such a compound's gap is typically 0.6 to 1.1 eV too narrow, and can close.", "With spin–orbit coupling a gap in r²SCAN+rVV10 is usually too narrow, so it needn't be nearer the real one than the gap without."], "caution": "Some of these results are doubtful; see the notes after them.", "values": {"refractive_index_at_long_wavelengths": 2.36, "electronic_permittivity": 5.58, "refractive_index_at_589_nm": 2.53, "refractive_index_at_589_nm_by_polarisation": {"at 11° from c": 2.35, "at 15° from a": 2.56, "along b": 2.68}, "birefringence_at_long_wavelengths": 0.236, "birefringence_at_589_nm": 0.331, "abbe_number": null, "onset_of_direct_absorption_at_1_per_μm_eV": 2.62, "onset_above_band_gap_eV": 0.29, "onset_of_direct_absorption_at_10_per_μm_eV": 3.32, "direct_absorption_at_589_nm_per_μm": 0, "efficiency_of_an_ideal_solar_cell_0.5_μm_thick_by_direct_absorption_percent": 8.8}, "structure": {"cell": {"a": 10.248, "b": 6.426, "c": 5.236, "beta": 94.09}, "sites": [["Fr", "2a", 0, 0, 0], ["Ag", "2d", 0, 0.5, 0.5], ["Au", "4f", 0.25, 0.25, 0.5], ["S", "4i", 0.3297, 0, 0.7921]], "relaxed_in": "r²SCAN+rVV10", "starting_structure": "a guess, made by putting other elements into another crystal's structure, with its cell estimated from like compounds, by learned potentials and a fit to DFT's volumes"}, "ground_state": {"method": "r²SCAN+rVV10", "program": "dft", "energy_above_hull_meV_per_atom": 0, "magnetic_order": "none"}, "notes_on_the_results": {"notes": ["Every transition is moved up by 0.59 eV, which makes the least direct gap 2.51 eV, as in HSE06. The band gap in HSE06 is 2.34 eV, and without phonons nothing is absorbed between the two.", "The transition across r²SCAN+rVV10's least direct gap, at the zone-boundary point k = (0, 0, 0.5), is allowed: its Kane energy 2|p|²/m is 1.62 eV, as a mean over polarisations.", "Some polarisation reaches 1 per μm at 2.53 eV, and at 3.14 eV all of them do, a spread of 0.62 eV. The first polarisation lies along b and the last at 16° from c, 90° apart.", "Up to 10 eV, the mean ε₂, smoothed by 0.1 eV, has peaks of 6.0 at 3.9 eV, 7.4 at 5.4 eV and 3.9 at 8.6 eV.", "The mean index rises by 0.1919 from 656 to 486 nm, for an Abbe number of 8.0, which doesn't count, since the crystal absorbs at or near those wavelengths.", "Sunlight (AM1.5G) offers 8.4 mA/cm² above the band gap of 2.34 eV, of which a film 500 nm thick on a mirror, with no reflection at its front, absorbs 4.7 by direct transitions. With only the radiative loss of a perfect absorber with that gap, a film's efficiency would be 8.8%.", "Spin–orbit coupling, which is left out, narrows the least direct gap by 0.11 eV, and may move the onsets by as much."]}, "run_times": {"this_property": ["HSE06 single point with band energies (6 atoms, 50 k-points, bands at 4 k-points): 18 s on 16 vCPUs (Intel Xeon).", "r²SCAN+rVV10 single point with independent-particle optics, 2 runs (6 atoms, 105 k-points): 41 s (1 k-point for the optics, 12 empty bands) and 8.3 min (32 empty bands, k·p interpolation between the k-points) on 4 vCPUs (Intel Xeon).", "Together these used 41 vCPU-minutes."]}}